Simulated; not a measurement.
{"formula": "LaC", "space_group": "C2/m", "property": "plasma frequency and Fermi velocity", "method": {"name": "r²SCAN+rVV10", "program": "The DFT code and BoltzTraP2 26.3.1", "known_error": "In our tests on 28 metals, its plasma frequencies missed the measured ones by 13% in the median and were mostly too high, most of all in the magnets Fe and FeSn, at 1.7 and 2.6 times the measured."}, "notes": ["BoltzTraP2 interpolated the bands from 580 irreducible k-points. The sums over the Fermi surface are at 300 K, without spin–orbit coupling. The plasma frequency is Drude's, unscreened. All electrons are taken to have one mean free path λ, which isn't calculated. Correlations that make electrons heavier are left out."], "structure": {"cell": {"a": 7.834, "b": 3.771, "c": 6.733, "beta": 94.7}, "sites": [["La", "4i", 0.1303, 0, 0.2828], ["C", "4i", 0.4207, 0, 0.4532]], "relaxed_in": "r²SCAN+rVV10", "starting_structure": "a calculated one from the Alexandria database"}, "values": {"plasma_frequency_eV": 2.99, "rms_fermi_velocity_1e5_m_per_s": 4.08, "resistivity_times_mean_free_path_1e-16_ohm_m2": 23.8, "lowest_plasma_frequency_eV": 2.5, "highest_plasma_frequency_eV": 3.58, "resistivity_times_mean_free_path_along_best_axis_1e-16_ohm_m2": 18.1, "resistivity_times_mean_free_path_along_worst_axis_1e-16_ohm_m2": 32.2}, "ground_state": {"method": "r²SCAN+rVV10", "program": "dft", "energy_above_hull_meV_per_atom": 7, "magnetic_order": "none"}, "notes_on_the_results": {"notes": ["The plasma frequency is 3.58 eV at 5° from a, 2.78 along b and 2.50 at 5° from the normal to the ab plane, with a root mean square of 2.99. On their own k-mesh, these sums have 0.51 states per eV and atom at the Fermi level.", "The resistivity times λ is 18.1 × 10⁻¹⁶ Ω m² along a, 25.2 along b and 32.2 normal to the ab plane, with a harmonic mean of 23.8."]}, "run_times": {"this_property": ["r²SCAN+rVV10 single point with band energies (4 atoms, 450 k-points, bands at 199 k-points): 14 s on 4 vCPUs (AMD EPYC).", "r²SCAN+rVV10 single point with band energies, 2 runs (4 atoms, 450 k-points): 7 s (bands at 580 k-points) and 9 s (bands at 320 k-points) on 16 vCPUs (AMD EPYC).", "BoltzTraP2, band interpolation and Boltzmann transport, 2 runs (4 atoms, 4 bands): 4 s (199 irreducible k-points) and 5 s (580 irreducible k-points) on 4 vCPUs (AMD EPYC).", "Together these used 5.8 vCPU-minutes."]}}